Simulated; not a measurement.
{"formula": "Cs3NpF6", "space_group": "C2/m", "property": "electric field gradients and quadrupole couplings", "method": {"name": "r²SCAN+U (U = 1 eV on Np)", "program": "dft", "known_error": "In our tests on 74 crystals, none a known magnet or with a U, 83 quadrupole couplings lay typically 10% from the measured ones, but small ones can be far off, and in four salts with nearly degenerate d orbitals Fe's Mössbauer splittings were mostly 1.6 to 3 times too large."}, "notes": ["The gradients are for atoms at rest. Vzz is the tensor's principal value of largest size. A coupling is the size of eQVzz/h, for the isotope's tabulated quadrupole moment Q (Stone, IAEA, INDC(NDS)-0833, 2021). A site's number counts its element's sites in the structure's order.", "Spin–orbit coupling is left out, which can move the gradients at and beside Np. In our tests it moved some heavy elements' by next to nothing, and Bi's in Bi₂Se₃ by over half.", "The gradients are those of the magnetic state, whose order, uneven filling of the orbitals or slight distortion can give a site a gradient or an asymmetry that the structure's symmetry forbids. Where it makes a site's atoms differ, the largest is given. An NQR line leaves out the hyperfine field of that order, which would split it.", "The remaining notes are on the crystal's structure and ground state.", "The ground state's moments on neptunium are the spins alone, without the orbital moments that spin–orbit coupling brings. The real moments on neptunium, and their order, may be quite different, or they may vanish.", "With spin–orbit coupling a gap in r²SCAN+U is usually too narrow, so it needn't be nearer the real one than the gap without.", "r²SCAN+U can choose the wrong magnetic order, or give one to a crystal that really has none."], "caution": "Some of these results are doubtful; see the notes after them.", "structure": {"cell": {"a": 12.201, "b": 7.009, "c": 7.187, "beta": 124.23}, "sites": [["Cs", "2a", 0, 0, 0], ["Cs", "4i", 0.2476, 0, 0.7274], ["Np", "2d", 0, 0.5, 0.5], ["F", "4i", 0.2871, 0, 0.1751], ["F", "8j", 0.0708, 0.2734, 0.3551]], "relaxed_in": "r²SCAN+U (U = 1 eV on Np)", "starting_structure": "a calculated one from the Alexandria database"}, "values": {"sites": {"Cs1": {"Vzz_1e21_V_per_m2": -5.83, "asymmetry": 0.09, "Vzz_axis": "at 44° to its shortest bond (to F)", "isotope": "133Cs", "quadrupole_coupling_size_MHz": 0.483, "highest_NQR_line_MHz": 0.104}, "Cs2": {"Vzz_1e21_V_per_m2": -6.08, "asymmetry": 0.84, "Vzz_axis": "towards a neighbouring F", "isotope": "133Cs", "quadrupole_coupling_size_MHz": 0.505, "highest_NQR_line_MHz": 0.1}, "Np": {"Vzz_1e21_V_per_m2": null}, "F1": {"Vzz_1e21_V_per_m2": 0.8, "asymmetry": 0.93}, "F2": {"Vzz_1e21_V_per_m2": 0.6, "asymmetry": 0.95}}}, "ground_state": {"method": "r²SCAN+U", "program": "dft", "energy_above_hull_meV_per_atom": 16, "magnetic_order": "ferromagnetic", "kind_of_order_is_decided_in_this_method": false}, "notes_on_the_results": {"notes": ["In 10²¹ V/m², Vzz comes out as −25.2 (asymmetry 0.27) at Np. That isn't given as a value, since the f shell may be partly filled, and this calculation can't be relied on for which of its orbitals are filled.", "Where the asymmetry is near 1, Vzz's sign and axis say little.", "The remaining notes are on the crystal's structure and ground state.", "The magnetic order is undecided, since the lowest states are too close to rank with confidence. The spins lie 7.0 Å or more apart and hardly couple, so they would be paramagnetic at all but the lowest temperatures.", "The gap depends on the order: in r²SCAN+U and on the same k-points, another state, with opposed spins and no net moment, has a gap that is 0.05 eV wider.", "The electrons with a U may settle in several states, and this is the lowest that a search found in this cell."]}, "run_times": {"this_property": ["r²SCAN+U single point with electric field gradients (10 atoms, 162 k-points, spin-polarised): 31 s on 16 vCPUs (Intel Xeon)."]}}